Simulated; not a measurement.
{"formula": "KTlNiCl6", "space_group": "P-31c", "property": "relaxed structure and formation energy", "method": {"name": "r²SCAN+U+rVV10 (U = 2.4 eV on Ni)", "program": "dft", "known_error": "On oxides and halides with a U in our tests, it missed measured formation enthalpies by 0.03 eV per atom and volumes by 2% on average. Its competing phases and elements may have used any of our builds. Put on one zero, their energies agreed within 0.13 meV per atom in nine of ten, but about one magnetic run in fifty ended in another state."}, "notes": ["A learned potential took the relaxation's first steps, and DFT finished it. No distortion of lower symmetry was looked for, except any that an order of spins or orbitals brings, so the crystal may be unstable against one.", "The values with spin–orbit coupling rest on a further run, with no atom moved and the spins started along c. All the others leave it out.", "The hull is built from a list of measured and predicted phases of these elements, in the same method. Most of those were relaxed by a learned potential and then loosely by DFT, which in a few left the potential's cell as it was.", "The energies of the metals with a U, and of O₂, F₂ and Cl₂, each have a shift that is fitted to measured formation enthalpies.", "The formation energy is relative to bcc K, hcp Tl, Ni's fitted energy and Cl₂'s fitted energy.", "Our list of phases has no other structure of this formula, so none was compared.", "In our tests on five chlorides and bromides, the gap in r²SCAN with a U was up to 1.5 eV too narrow.", "r²SCAN+U+rVV10 can choose the wrong magnetic order, or give one to a crystal that really has none."], "caution": "Some of these results are doubtful; see the notes after them.", "values": {"formation_energy_eV_per_atom": -1.231, "energy_above_hull_meV_per_atom": 15, "band_gap_eV": 2.72, "gap_is_direct": true, "least_direct_gap_eV": 2.72, "density_g_per_cm3": 3.48, "volume_Å3_per_atom": 27.26, "magnetic_order": "ferromagnetic", "kind_of_order_is_decided_in_this_method": false, "net_moment_μB_per_formula_unit": 2.0, "formation_energy_with_spin_orbit_eV_per_atom": -1.221, "band_gap_with_spin_orbit_eV": 2.72, "dimensions_of_bonding": 3, "is_polar": false, "nearest_neighbours_Å": {"Ni–Cl": 2.42, "Tl–Cl": 2.6, "K–Cl": 3.07}, "neighbours": {"K": "6 Cl at 3.07 Å [KCl₆ octahedron, angles 84 to 96°]", "Tl": "6 Cl at 2.60 Å [TlCl₆ octahedron, angles 80 to 96°]", "Ni": "6 Cl at 2.42 Å [NiCl₆ octahedron, angles 87 to 96°]", "Cl": "1 Ni at 2.42 Å, 1 Tl at 2.60 Å (Ni–Cl–Tl 97°) and 1 K at 3.07 Å"}, "shortest_distances_of_other_pairs_Å": {"Tl–Ni": 3.75}, "lowest_mixture_of_other_formulas": [{"formula": "KTlCl4", "space_group": "I4_1/a", "share_of_atoms": 0.667, "formation_energy_eV_per_atom": -1.349, "structure_is_from": "the Materials Project"}, {"formula": "NiCl2", "space_group": "R-3m", "share_of_atoms": 0.333, "formation_energy_eV_per_atom": -1.039, "structure_is_from": "the Materials Project"}], "energy_above_that_mixture_meV_per_atom": 15}, "structure": {"cell": {"a": 6.488, "c": 13.462}, "sites": [["K", "2b", 0, 0, 0], ["Tl", "2c", "1/3", "2/3", 0.25], ["Ni", "2d", "2/3", "1/3", 0.25], ["Cl", "12i", 0.0219, 0.3779, 0.6441]], "relaxed_in": "r²SCAN+U+rVV10 (U = 2.4 eV on Ni)", "before_relaxation": {"source": "a calculated one from the Alexandria database", "space_group": "P-31c", "cell": {"a": 6.602, "c": 13.891}, "sites": [["K", "2b", 0, 0, 0], ["Tl", "2c", "1/3", "2/3", 0.25], ["Ni", "2d", "2/3", "1/3", 0.25], ["Cl", "12i", 0.0266, 0.3834, 0.6476]]}}, "notes_on_the_results": {"notes": ["The lowest orders that were compared lie within 1 meV per magnetic atom of each other, so in this method the crystal would order only below about 10 K, if at all, unless other pairs of spins couple more strongly.", "Through its 6 Cl, Tl shares edges with 3 Ni. Through its 6 Cl, Ni shares edges with 3 Tl. That count leaves out K.", "The magnetic order is undecided, since the lowest states are too close to rank with confidence.", "Occupations of the d shells' natural orbitals, out of 1 for each spin, with U = 2.4 eV on Ni: Ni, majority 1.00 × 5 and minority 1.00 × 2, 0.99, 0.17 × 2.", "The band gap is direct, at Γ. Both edges of the gap belong to the majority spin."]}, "run_times": {"relaxation_and_ground_state": ["The learned potential PET-OMat, first guess at the structure, which DFT may not use (18 atoms): 8 s on 4 vCPUs (AMD EPYC).", "r²SCAN+U+rVV10 single point, 4 runs (18 atoms, 32 k-points): from 24 s (light settings) to 43 s (spin-polarised) on 4 vCPUs (Intel Xeon), summing to 2.2 min.", "r²SCAN+U+rVV10 single point, 6 runs (spin-polarised): from 14 s to 46 s (both of those: 36 atoms, 16 k-points, light settings) on 16 vCPUs (Intel Xeon), summing to 2.5 min.", "r²SCAN+U+rVV10 relaxation (18 atoms, 32 k-points, spin-polarised, 7 steps): 32 s on 16 vCPUs (Intel Xeon).", "r²SCAN+U+rVV10 single point with band energies, 3 runs (18 atoms, spin-polarised): from 17 s (108 k-points, bands at 38 k-points) to 19 s (108 k-points, bands at 15 k-points) on 16 vCPUs, summing to 54 s.", "r²SCAN+U+rVV10+SOC single point with band energies (18 atoms, 18 k-points, bands at 12 k-points): 35 s on 16 vCPUs (Intel Xeon).", "Together these used 81 vCPU-minutes."]}}